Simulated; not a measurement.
{"formula": "Sm3MnGaS7", "space_group": "P6_3", "property": "electric field gradients and quadrupole couplings", "method": {"name": "r²SCAN", "program": "our DFT code", "known_error": "In our tests on 74 crystals, none a known magnet or with a U, 83 quadrupole couplings lay typically 10% from the measured ones, but small ones can be far off, and in four salts with nearly degenerate d orbitals Fe's Mössbauer splittings were mostly 1.6 to 3 times too large."}, "notes": ["The gradients are for atoms at rest. Vzz is the tensor's principal value of largest size. A coupling is the size of eQVzz/h, for the isotope's tabulated quadrupole moment Q (Stone, IAEA, INDC(NDS)-0833, 2021). A site's number counts its element's sites in the structure's order.", "The gradients are those of the magnetic state, whose order, uneven filling of the orbitals or slight distortion can give a site a gradient or an asymmetry that the structure's symmetry forbids. Where it makes a site's atoms differ, the largest is given. An NQR line leaves out the hyperfine field of that order, which would split it.", "Any hyperfine field from the 4f moments of Sm is left out.", "The remaining notes are on the crystal's structure and ground state.", "Sm is calculated as trivalent, with its 4f electrons held in the core, so their moment and levels are left out. Its PAW file is pslibrary's, regenerated with an added f projector that was set by agreement with VASP.", "Sm's empty 4f level may really lie below the conduction band, and narrow the gap.", "r²SCAN can choose the wrong magnetic order, or give one to a crystal that really has none."], "caution": "The crystal's structure or ground state is in some doubt; see the notes after the results.", "values": {"sites": {"Sm": {"Vzz_1e21_V_per_m2": null}, "Mn": {"Vzz_1e21_V_per_m2": -0.27, "asymmetry": 0.0, "isotope": "55Mn", "quadrupole_coupling_size_MHz": 2.17, "highest_NQR_line_MHz": 0.651}, "Ga": {"Vzz_1e21_V_per_m2": -0.54, "asymmetry": 0.0, "Vzz_axis": "along c (towards a neighbouring S)", "isotope": "69Ga", "quadrupole_coupling_size_MHz": 2.23, "highest_NQR_line_MHz": 1.12}, "S1": {"Vzz_1e21_V_per_m2": 7.84, "asymmetry": 0.0, "isotope": "33S", "quadrupole_coupling_size_MHz": 13.2, "highest_NQR_line_MHz": 6.58}, "S2": {"Vzz_1e21_V_per_m2": 1.85, "asymmetry": 0.73, "isotope": "33S", "quadrupole_coupling_size_MHz": 3.11, "highest_NQR_line_MHz": 1.69}, "S3": {"Vzz_1e21_V_per_m2": 6.61, "asymmetry": 0.08, "isotope": "33S", "quadrupole_coupling_size_MHz": 11.1, "highest_NQR_line_MHz": 5.55}}}, "structure": {"cell": {"a": 9.863, "c": 6.159}, "sites": [["Sm", "6c", 0.1511, 0.3781, 0], ["Mn", "2a", 0, 0, 0.31], ["Ga", "2b", "1/3", "2/3", 0.4223], ["S", "2b", "1/3", "2/3", 0.7868], ["S", "6c", 0.1, 0.2398, 0.5751], ["S", "6c", 0.0928, 0.5728, 0.2692]], "relaxed_in": "r²SCAN", "starting_structure": "a calculated one from the Materials Project"}, "ground_state": {"method": "r²SCAN", "program": "our DFT code", "energy_above_hull_meV_per_atom": 0, "magnetic_order_without_4f_moments": "antiferromagnetic"}, "notes_on_the_results": {"notes": ["In 10²¹ V/m², Vzz comes out as −10.2 (asymmetry 0.54) at Sm. That isn't given as a value, since the 4f electrons are frozen as a round shell, which leaves out their own gradient.", "By Löwdin's projections, Ga's p orbital along the axis of Vzz holds 0.59 electrons, and the two across it 0.57 each on average. These counts move charge from anions to cations, so they compare only between sites with like neighbours, and to about 0.03 electron. In our tests an imbalance of under 0.2 electron followed the gradient poorly.", "The remaining notes are on the crystal's structure and ground state.", "Without a U, the gap in r²SCAN of a compound with moments on an open d shell can be several times too narrow."]}, "run_times": {"this_property": ["Our DFT code, r²SCAN single point with electric field gradients (24 atoms, 96 k-points, spin-polarised): 52 s on 16 vCPUs (AMD EPYC).", "Our DFT code, r²SCAN single point (24 atoms, 96 k-points, spin-polarised): 53 s on 16 vCPUs (AMD EPYC).", "Together these used 28 vCPU-minutes."]}}